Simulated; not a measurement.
{"formula": "Ag2CdSnSe3S", "space_group": "Cm", "property": "spin–orbit splittings at the band edges", "method": {"name": "r²SCAN with spin–orbit coupling", "program": "dft", "known_error": "In our tests on 11 semiconductors with no atom heavier than tellurium, r²SCAN's split-off energies were typically 5% under the measured ones (in Carrier and Wei, arXiv:cond-mat/0403409), while its gaps are usually too narrow, and its spin splittings have had only one test against measurement (Sakano et al., arXiv:1205.3005)."}, "notes": ["The bands, and so the gap, were made self-consistent with spin–orbit coupling, with no atom moved.", "Coordinates of k are in the reciprocal axes of the conventional cell.", "The remaining notes are on the crystal's structure and ground state.", "The ground state's two gaps alone don't show whether spin–orbit coupling has inverted the bands.", "r²SCAN+rVV10 puts Cu's and Ag's filled d levels too high, so such a compound's gap is typically 0.6 to 1.1 eV too narrow, and can close."], "caution": "Some of these results are doubtful; see the notes after them.", "values": {"r²SCAN_gap_without_the_coupling_eV": 0.28, "r²SCAN_gap_with_the_coupling_eV": 0.25, "valence_top_at": "near k = (0, 0.01, 0)", "conduction_bottom_at": "near k = (0, 0.01, 0)", "valence_spin_splitting_meV": 8, "valence_spin_splitting_coefficient_α_eV_Å": 0.35, "conduction_spin_splitting_meV": 4, "conduction_spin_splitting_coefficient_α_eV_Å": 0.52}, "structure": {"cell": {"a": 8.291, "b": 8.4, "c": 7.368, "beta": 123.91}, "sites": [["Ag", "4b", 0, 0.2329, 0], ["Cd", "2a", 0.497, 0, 0.4807], ["Sn", "2a", 1.0028, 0, 0.487], ["Se", "2a", 0.6323, 0, 0.2278], ["Se", "4b", 0.1203, 0.2435, 0.7353], ["S", "2a", 0.1244, 0, 0.2531]], "relaxed_in": "r²SCAN+rVV10", "starting_structure": "a calculated one from the Open Quantum Materials Database"}, "ground_state": {"method": "r²SCAN+rVV10", "program": "dft", "energy_above_hull_meV_per_atom": 18, "magnetic_order": "none"}, "notes_on_the_results": {"notes": ["r²SCAN's gap with the coupling, 0.25 eV, is well under HSE06's with spin–orbit coupling, 0.78, which can make the spin splittings many times too large.", "Without the coupling, neither edge is a threefold level that lies clear of the other bands, so no split-off energy is given.", "Spins at the valence edge: the band's two branches lie 7.6 meV apart. The edge lies 0.012 Å⁻¹ from Γ, where time reversal makes them meet, and 2.2 meV higher than the band there. Near Γ they part by 2αk, with a linear coefficient α of 0.35 eV Å along [0 1 0], 0.18 roughly along [2 0 −3], and next to nothing at right angles to both. The spins mix Rashba's pattern with Dresselhaus's. Their component along any one axis makes up at most 88% of their squared length, with each direction of k weighted by its splitting squared. But the spin–orbit field that splits the branches keeps less to one axis than the spins do, since they follow it more fully along some axes than along others. The field's share, which is the largest α² over the sum of α² along α's three principal axes, is 80%, and counts as the overall share.", "Spins at the conduction edge: the band's two branches lie 4.0 meV apart. The edge lies 0.004 Å⁻¹ from Γ, where time reversal makes them meet, and under 1 meV lower than the band there. Near Γ they part by 2αk, with a linear coefficient α of 0.52 eV Å along [0 1 0], 0.24 along [1 0 2], and next to nothing at right angles to both. The spins mix Rashba's pattern with Dresselhaus's. Their component along any one axis makes up at most 83% of their squared length, with each direction of k weighted by its splitting squared."]}, "run_times": {"this_property": ["r²SCAN single point, 2 runs (8 atoms): 11 s (45 k-points) and 26 s (180 k-points) on 4 vCPUs.", "r²SCAN single point with band energies (8 atoms, 120 k-points, bands at 172 k-points): 24 s on 16 vCPUs (AMD EPYC).", "r²SCAN single point with band energies (8 atoms, 120 k-points, bands at 5 k-points): 30 s on 4 vCPUs (Intel Xeon).", "r²SCAN+SOC single point with band energies (8 atoms, 75 k-points, with a search for the band edges): 3.1 min on 16 vCPUs (Intel Xeon).", "Together these used 60 vCPU-minutes."]}}